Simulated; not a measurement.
{"material": "amorphous P₀.₉Hf₀.₁O₂.₄₅ on 4H-SiC", "family": "amorphous insulators on GaN and silicon carbide", "design": {"channel": "4H-SiC", "host": "P", "guest": "Hf", "share": 0.1, "nitrogen": 0}, "what": "one periodic stack of amorphous P₀.₉Hf₀.₁O₂.₄₅ and 4H-SiC(0001), with two interfaces", "formula": "Hf3C120H24O83P26Si120", "method": "Quenched from the melt with the learned potential PET-MAD, and partly relaxed in r²SCAN with the channel's inner planes held. The barriers use this stack's line-up, HSE06 edges for the channel, and dielectric-dependent PBE0 edges for the vibrating glass. The channel is two mirrored halves, whose backs are capped with hydrogen and face each other across a gap.", "check_against_measurements": {"summary": "Barriers for holes were compared with 18 photoemission values from three groups, mostly of simple oxides on GaN. A change of insulator within one group's values was 0.63 eV off, against 1.03 eV for predicting no change, but among the metal oxides alone it was hardly better than predicting no change. Barriers for electrons failed the same check (1.6 eV off, no better than no change), and oxynitrides, the interface's own dipole and the other properties are unchecked.", "properties": {"barrier for holes": {"bar": "missed, with an error in a change of 0.63 eV, where 0.5 was allowed and predicting no change gives 1.03", "least_change_taken_as_resolved": "0.65 eV"}}, "failed": {"barrier for electrons": "an error in a change of 1.63 eV, against a bar of 0.50 and 1.60 for predicting no change"}}, "known_limit": "Against 12 measured cases on GaN and SiC, ten of this method's conduction edges were within about 0.8 eV, as often high as low. MgO's was about 3 eV too low, and that of an oxide of Al and Ti 1.5 eV too high. So a change in the barrier for electrons between insulators was no better than predicting none.", "caveats": ["By our own rule, a cell is partly crystallised if its cations' strongest Bragg peak is over half a perfect crystal's. Glassy ones have 0.15 to 0.4 of it, and some lie between.", "The hybrid's gaps of these glasses can miss those of real films by about 2 eV either way. Silica's is 9.9 eV against a measured 8.9 (Afanas'ev and Stesmans, 2000), and MgO's barriers on GaN are 2.3 eV for holes and 0.1 for electrons, against a measured 1.2 and 2.8 (Supardan and colleagues, 2019)."], "quench_ps": 13.8, "partly_crystallised": false, "strongest_bragg_peak_of_the_cations": 0.249, "barriers_ev": {"electrons": 3.582, "holes": 2.438}, "r2scan_gap_at_one_k_point_ev": 1.832, "largest_force_left_ev_angstrom": 0.301, "structure_from_learned_potential": {"lattice_angstrom": [[9.228, 5.328, 0.0], [-9.228, 5.328, 0.0], [0.0, 0.0, 48.15]], "sites_fractional": [["Si", 0.9967, 0.4958, 0.5694], ["Si", 0.1722, 0.8327, 0.57], ["Si", 0.007, 0.0053, 0.568], ["Si", 0.1654, 0.328, 0.5684], ["Si", 0.3344, 0.6693, 0.5685], ["Si", 0.3302, 0.1656, 0.5684], ["Si", 0.4998, 0.4975, 0.5696], ["Si", 0.6694, 0.8336, 0.5685], ["Si", 0.4981, 0.9966, 0.5686], ["Si", 0.6709, 0.332, 0.5698], ["Si", 0.8302, 0.6708, 0.5705], ["Si", 0.8341, 0.1684, 0.5684], ["C", 0.1642, 0.6635, 0.5564], ["C", 0.3334, 0.0002, 0.5558], ["C", 0.1688, 0.1677, 0.5537], ["C", 0.3332, 0.4994, 0.5574], ["C", 0.5028, 0.8333, 0.5554], ["C", 0.5021, 0.3317, 0.5573], ["C", 0.6646, 0.665, 0.5559], ["C", 0.8363, 0.0016, 0.5564], ["C", 0.6652, 0.1643, 0.556], ["C", 0.833, 0.5034, 0.557], ["C", 0.0024, 0.8333, 0.5578], ["C", 0.0013, 0.3331, 0.5556], ["Si", 0.1656, 0.6658, 0.517], ["Si", 0.3331, 0.0001, 0.5168], ["Si", 0.1668, 0.1667, 0.5157], ["Si", 0.3333, 0.5, 0.5172], ["Si", 0.5008, 0.8334, 0.5165], ["Si", 0.5007, 0.333, 0.5172], ["Si", 0.666, 0.6659, 0.5168], ["Si", 0.8339, 0.0007, 0.5168], ["Si", 0.666, 0.1661, 0.5168], ["Si", 0.8332, 0.5011, 0.5173], ["Si", 0.0007, 0.8329, 0.5174], ["Si", 0.0004, 0.3334, 0.5166], ["C", 0.1667, 0.5, 0.5039], ["C", 0.3333, 0.8333, 0.5039], ["C", 0.1667, 1.0, 0.5039], ["C", 0.3333, 0.3333, 0.5039], ["C", 0.5, 0.6667, 0.5039], ["C", 0.5, 0.1667, 0.5039], ["C", 0.6667, 0.5, 0.5039], ["C", 0.8333, 0.8333, 0.5039], ["C", 0.6667, 1.0, 0.5039], ["C", 0.8333, 0.3333, 0.5039], ["C", 0.0, 0.6667, 0.5039], ["C", 0.0, 0.1667, 0.5039], ["Si", 0.1667, 0.5, 0.4646], ["Si", 0.3333, 0.8333, 0.4646], ["Si", 0.1667, 1.0, 0.4646], ["Si", 0.3333, 0.3333, 0.4646], ["Si", 0.5, 0.6667, 0.4646], ["Si", 0.5, 0.1667, 0.4646], ["Si", 0.6667, 0.5, 0.4646], ["Si", 0.8333, 0.8333, 0.4646], ["Si", 0.6667, 1.0, 0.4646], ["Si", 0.8333, 0.3333, 0.4646], ["Si", 0.0, 0.6667, 0.4646], ["Si", 0.0, 0.1667, 0.4646], ["C", 0.1667, 0.6667, 0.4515], ["C", 0.3333, 0.0, 0.4515], ["C", 0.1667, 0.1667, 0.4515], ["C", 0.3333, 0.5, 0.4515], ["C", 0.5, 0.8333, 0.4515], ["C", 0.5, 0.3333, 0.4515], ["C", 0.6667, 0.6667, 0.4515], ["C", 0.8333, 0.0, 0.4515], ["C", 0.6667, 0.1667, 0.4515], ["C", 0.8333, 0.5, 0.4515], ["C", 0.0, 0.8333, 0.4515], ["C", 0.0, 0.3333, 0.4515], ["Si", 0.1667, 0.6667, 0.4123], ["Si", 0.3333, 0.0, 0.4123], ["Si", 0.1667, 0.1667, 0.4123], ["Si", 0.3333, 0.5, 0.4123], ["Si", 0.5, 0.8333, 0.4123], ["Si", 0.5, 0.3333, 0.4123], ["Si", 0.6667, 0.6667, 0.4123], ["Si", 0.8333, 0.0, 0.4123], ["Si", 0.6667, 0.1667, 0.4123], ["Si", 0.8333, 0.5, 0.4123], ["Si", 0.0, 0.8333, 0.4123], ["Si", 0.0, 0.3333, 0.4123], ["C", 1.0, 0.5, 0.3993], ["C", 0.1667, 0.8333, 0.3993], ["C", 0.0, 0.0, 0.3993], ["C", 0.1667, 0.3333, 0.3993], ["C", 0.3333, 0.6667, 0.3993], ["C", 0.3333, 0.1667, 0.3993], ["C", 0.5, 0.5, 0.3993], ["C", 0.6667, 0.8333, 0.3993], ["C", 0.5, 1.0, 0.3993], ["C", 0.6667, 0.3333, 0.3993], ["C", 0.8333, 0.6667, 0.3993], ["C", 0.8333, 0.1667, 0.3993], ["Si", 1.0, 0.5, 0.36], ["Si", 0.1667, 0.8333, 0.36], ["Si", 0.0, 0.0, 0.36], ["Si", 0.1667, 0.3333, 0.36], ["Si", 0.3333, 0.6667, 0.36], ["Si", 0.3333, 0.1667, 0.36], ["Si", 0.5, 0.5, 0.36], ["Si", 0.6667, 0.8333, 0.36], ["Si", 0.5, 1.0, 0.36], ["Si", 0.6667, 0.3333, 0.36], ["Si", 0.8333, 0.6667, 0.36], ["Si", 0.8333, 0.1667, 0.36], ["C", 0.1667, 0.6667, 0.3469], ["C", 0.3333, 0.0, 0.3469], ["C", 0.1667, 0.1667, 0.3469], ["C", 0.3333, 0.5, 0.3469], ["C", 0.5, 0.8333, 0.3469], ["C", 0.5, 0.3333, 0.3469], ["C", 0.6667, 0.6667, 0.3469], ["C", 0.8333, 0.0, 0.3469], ["C", 0.6667, 0.1667, 0.3469], ["C", 0.8333, 0.5, 0.3469], ["C", 0.0, 0.8333, 0.3469], ["C", 0.0, 0.3333, 0.3469], ["H", 0.1667, 0.6667, 0.3247], ["H", 0.3333, 0.0, 0.3247], ["H", 0.1667, 0.1667, 0.3247], ["H", 0.3333, 0.5, 0.3247], ["H", 0.5, 0.8333, 0.3247], ["H", 0.5, 0.3333, 0.3247], ["H", 0.6667, 0.6667, 0.3247], ["H", 0.8333, 0.0, 0.3247], ["H", 0.6667, 0.1667, 0.3247], ["H", 0.8333, 0.5, 0.3247], ["H", 0.0, 0.8333, 0.3247], ["H", 0.0, 0.3333, 0.3247], ["Si", 0.9961, 0.4972, 0.0006], ["Si", 0.1615, 0.8342, 0.9993], ["Si", 0.9992, 0.0053, 0.0037], ["Si", 0.1642, 0.3345, 0.0042], ["Si", 0.3359, 0.6731, 0.999], ["Si", 0.3279, 0.1666, 0.0014], ["Si", 0.4931, 0.5002, 0.9964], ["Si", 0.6645, 0.8381, 0.9994], ["Si", 0.4996, 0.9996, 0.9992], ["Si", 0.6692, 0.3345, 0.0001], ["Si", 0.8373, 0.6746, 0.9985], ["Si", 0.8306, 0.1698, 0.0012], ["C", 0.1638, 0.6673, 0.0116], ["C", 0.3305, 0.9999, 0.0119], ["C", 0.1667, 0.1689, 0.0162], ["C", 0.3332, 0.5033, 0.0126], ["C", 0.4993, 0.8357, 0.0141], ["C", 0.4994, 0.3355, 0.0106], ["C", 0.6645, 0.6663, 0.0102], ["C", 0.8315, 0.0032, 0.0135], ["C", 0.664, 0.1677, 0.0137], ["C", 0.8329, 0.5051, 0.0126], ["C", 0.9988, 0.8366, 0.0136], ["C", 0.9976, 0.3343, 0.0146], ["Si", 0.1664, 0.667, 0.0517], ["Si", 0.3328, 0.9995, 0.0519], ["Si", 0.1669, 0.1667, 0.054], ["Si", 0.3347, 0.5016, 0.0521], ["Si", 0.5, 0.8338, 0.0523], ["Si", 0.5002, 0.3343, 0.0516], ["Si", 0.6657, 0.6658, 0.0511], ["Si", 0.8323, 0.0005, 0.0527], ["Si", 0.6659, 0.1664, 0.0525], ["Si", 0.8333, 0.5013, 0.0521], ["Si", 0.9997, 0.8332, 0.0527], ["Si", 0.9993, 0.3335, 0.0532], ["C", 0.1667, 0.5, 0.0653], ["C", 0.3333, 0.8333, 0.0653], ["C", 0.1667, 1.0, 0.0653], ["C", 0.3333, 0.3333, 0.0653], ["C", 0.5, 0.6667, 0.0653], ["C", 0.5, 0.1667, 0.0653], ["C", 0.6667, 0.5, 0.0653], ["C", 0.8333, 0.8333, 0.0653], ["C", 0.6667, 1.0, 0.0653], ["C", 0.8333, 0.3333, 0.0653], ["C", 0.0, 0.6667, 0.0653], ["C", 0.0, 0.1667, 0.0653], ["Si", 0.1667, 0.5, 0.1046], ["Si", 0.3333, 0.8333, 0.1046], ["Si", 0.1667, 1.0, 0.1046], ["Si", 0.3333, 0.3333, 0.1046], ["Si", 0.5, 0.6667, 0.1046], ["Si", 0.5, 0.1667, 0.1046], ["Si", 0.6667, 0.5, 0.1046], ["Si", 0.8333, 0.8333, 0.1046], ["Si", 0.6667, 1.0, 0.1046], ["Si", 0.8333, 0.3333, 0.1046], ["Si", 0.0, 0.6667, 0.1046], ["Si", 0.0, 0.1667, 0.1046], ["C", 0.1667, 0.6667, 0.1177], ["C", 0.3333, 0.0, 0.1177], ["C", 0.1667, 0.1667, 0.1177], ["C", 0.3333, 0.5, 0.1177], ["C", 0.5, 0.8333, 0.1177], ["C", 0.5, 0.3333, 0.1177], ["C", 0.6667, 0.6667, 0.1177], ["C", 0.8333, 0.0, 0.1177], ["C", 0.6667, 0.1667, 0.1177], ["C", 0.8333, 0.5, 0.1177], ["C", 0.0, 0.8333, 0.1177], ["C", 0.0, 0.3333, 0.1177], ["Si", 0.1667, 0.6667, 0.1569], ["Si", 0.3333, 0.0, 0.1569], ["Si", 0.1667, 0.1667, 0.1569], ["Si", 0.3333, 0.5, 0.1569], ["Si", 0.5, 0.8333, 0.1569], ["Si", 0.5, 0.3333, 0.1569], ["Si", 0.6667, 0.6667, 0.1569], ["Si", 0.8333, 0.0, 0.1569], ["Si", 0.6667, 0.1667, 0.1569], ["Si", 0.8333, 0.5, 0.1569], ["Si", 0.0, 0.8333, 0.1569], ["Si", 0.0, 0.3333, 0.1569], ["C", 1.0, 0.5, 0.1698], ["C", 0.1667, 0.8333, 0.1698], ["C", 0.0, 0.0, 0.1698], ["C", 0.1667, 0.3333, 0.1698], ["C", 0.3333, 0.6667, 0.1698], ["C", 0.3333, 0.1667, 0.1698], ["C", 0.5, 0.5, 0.1698], ["C", 0.6667, 0.8333, 0.1698], ["C", 0.5, 1.0, 0.1698], ["C", 0.6667, 0.3333, 0.1698], ["C", 0.8333, 0.6667, 0.1698], ["C", 0.8333, 0.1667, 0.1698], ["Si", 1.0, 0.5, 0.2092], ["Si", 0.1667, 0.8333, 0.2092], ["Si", 0.0, 0.0, 0.2092], ["Si", 0.1667, 0.3333, 0.2092], ["Si", 0.3333, 0.6667, 0.2092], ["Si", 0.3333, 0.1667, 0.2092], ["Si", 0.5, 0.5, 0.2092], ["Si", 0.6667, 0.8333, 0.2092], ["Si", 0.5, 1.0, 0.2092], ["Si", 0.6667, 0.3333, 0.2092], ["Si", 0.8333, 0.6667, 0.2092], ["Si", 0.8333, 0.1667, 0.2092], ["C", 0.1667, 0.6667, 0.2223], ["C", 0.3333, 0.0, 0.2223], ["C", 0.1667, 0.1667, 0.2223], ["C", 0.3333, 0.5, 0.2223], ["C", 0.5, 0.8333, 0.2223], ["C", 0.5, 0.3333, 0.2223], ["C", 0.6667, 0.6667, 0.2223], ["C", 0.8333, 0.0, 0.2223], ["C", 0.6667, 0.1667, 0.2223], ["C", 0.8333, 0.5, 0.2223], ["C", 0.0, 0.8333, 0.2223], ["C", 0.0, 0.3333, 0.2223], ["H", 0.1667, 0.6667, 0.2445], ["H", 0.3333, 0.0, 0.2445], ["H", 0.1667, 0.1667, 0.2445], ["H", 0.3333, 0.5, 0.2445], ["H", 0.5, 0.8333, 0.2445], ["H", 0.5, 0.3333, 0.2445], ["H", 0.6667, 0.6667, 0.2445], ["H", 0.8333, 0.0, 0.2445], ["H", 0.6667, 0.1667, 0.2445], ["H", 0.8333, 0.5, 0.2445], ["H", 0.0, 0.8333, 0.2445], ["H", 0.0, 0.3333, 0.2445], ["O", 0.3398, 0.6974, 0.6018], ["O", 0.1323, 0.3613, 0.8029], ["O", 0.6857, 0.8344, 0.6023], ["P", 0.2189, 0.3559, 0.7241], ["O", 0.137, 0.0848, 0.8833], ["P", 0.1664, 0.1638, 0.6166], ["O", 0.2705, 0.4641, 0.9257], ["O", 0.5293, 0.0686, 0.7061], ["O", 0.7905, 0.926, 0.8689], ["O", 0.0176, 0.6555, 0.8428], ["O", 0.6085, 0.3213, 0.6901], ["O", 0.169, 0.1641, 0.6464], ["O", 0.5548, 0.6082, 0.7424], ["O", 0.3782, 0.4313, 0.706], ["O", 0.3426, 0.5073, 0.6409], ["O", 0.9562, 0.4481, 0.8113], ["P", 0.14, 0.9685, 0.9015], ["P", 0.5003, 0.1427, 0.6837], ["O", 0.5325, 0.6675, 0.9248], ["O", 0.0607, 0.7864, 0.7529], ["O", 0.0032, 0.6472, 0.9259], ["O", 0.2784, 0.8169, 0.8598], ["O", 0.3523, 0.6874, 0.966], ["O", 0.7511, 0.4669, 0.8351], ["O", 0.49, 0.1263, 0.6536], ["O", 0.5272, 0.7157, 0.7037], ["O", 0.9598, 0.2127, 0.8394], ["O", 0.2284, 0.3358, 0.8506], ["P", 0.1524, 0.1716, 0.9581], ["O", 0.3695, 0.7995, 0.9076], ["O", 0.502, 0.4837, 0.6034], ["O", 0.9706, 0.4648, 0.6031], ["O", 0.6495, 0.8884, 0.7485], ["O", 0.317, 0.8891, 0.7581], ["O", 0.334, 0.6136, 0.8704], ["P", 0.3777, 0.7629, 0.8779], ["O", 0.2052, 0.8335, 0.6035], ["O", 0.1418, 0.1777, 0.9278], ["O", 0.8131, 0.6901, 0.6043], ["O", 0.3448, 0.15, 0.6929], ["O", 0.2504, 0.8227, 0.7021], ["Hf", 0.1742, 0.6752, 0.734], ["O", 0.9301, 0.8691, 0.8065], ["O", 0.1252, 0.1326, 0.8176], ["O", 0.0161, 0.2766, 0.8898], ["O", 0.9695, 0.4629, 0.9669], ["O", 0.6677, 0.8544, 0.9666], ["P", 0.1022, 0.7767, 0.6875], ["O", 0.6993, 0.3286, 0.6035], ["P", 0.8958, 0.4897, 0.8369], ["O", 0.196, 0.0029, 0.7868], ["P", 0.4783, 0.5148, 0.6345], ["O", 0.4398, 0.4011, 0.9102], ["O", 0.096, 0.5231, 0.7682], ["O", 0.3549, 0.8256, 0.6469], ["O", 0.8347, 0.1912, 0.602], ["O", 0.372, 0.6932, 0.744], ["O", 0.6196, 0.6647, 0.6403], ["Hf", 0.5109, 0.8437, 0.9412], ["O", 0.2474, 0.3357, 0.753], ["O", 0.3042, 0.1669, 0.602], ["O", 0.6978, 0.3343, 0.9661], ["O", 0.0076, 0.6459, 0.7067], ["P", 0.1995, 0.926, 0.7581], ["O", 0.8286, 0.3226, 0.9226], ["O", 0.0639, 0.8256, 0.8804], ["O", 0.2815, 0.9998, 0.9117], ["O", 0.2275, 0.0588, 0.7392], ["O", 0.1478, 0.1943, 0.7082], ["P", 0.9109, 0.2564, 0.8678], ["O", 0.2292, 0.6288, 0.815], ["P", 0.8324, 0.3291, 0.9526], ["O", 0.5089, 0.4093, 0.6529], ["O", 0.839, 0.3149, 0.6472], ["P", 0.4317, 0.5104, 0.9307], ["P", 0.7607, 0.7774, 0.624], ["O", 0.9225, 0.4069, 0.8621], ["P", 0.0065, 0.7576, 0.9439], ["O", 0.2909, 0.1677, 0.9673], ["Hf", 0.2292, 0.3134, 0.8947], ["P", 0.3434, 0.8329, 0.6174], ["P", 0.6893, 0.966, 0.8804], ["P", 0.5309, 0.7555, 0.7379], ["O", 0.8321, 0.1941, 0.9672], ["O", 0.1391, 0.8322, 0.9651], ["O", 0.1515, 0.4444, 0.716], ["P", 0.2004, 0.0801, 0.7073], ["O", 0.1621, 0.2978, 0.602], ["O", 0.078, 0.7699, 0.6578], ["O", 0.0841, 0.9312, 0.6974], ["O", 0.476, 0.9706, 0.6023], ["O", 0.0166, 0.891, 0.9256], ["O", 0.6422, 0.5622, 0.6952], ["P", 0.1316, 0.8025, 0.8546], ["P", 0.8358, 0.3256, 0.6175], ["O", 0.8693, 0.7039, 0.9641], ["O", 0.7855, 0.5346, 0.6568], ["P", 0.6504, 0.453, 0.6715], ["O", 0.0341, 0.0293, 0.6015], ["O", 0.7506, 0.1419, 0.8708], ["P", 0.1205, 0.511, 0.7983], ["O", 0.1615, 0.9267, 0.834], ["O", 0.4663, 0.4803, 0.962], ["O", 0.6646, 0.9702, 0.9111], ["O", 0.0181, 0.0336, 0.9694], ["P", 0.0821, 0.9693, 0.8099], ["O", 0.5008, 0.9936, 0.9659], ["P", 0.1188, 0.2668, 0.8282], ["O", 0.8649, 0.8824, 0.6428], ["O", 0.5319, 0.8857, 0.8657], ["O", 0.1535, 0.3065, 0.9702], ["P", 0.5226, 0.5701, 0.711]]}, "structure_after_r2scan": {"lattice_angstrom": [[9.228, 5.328, 0.0], [-9.228, 5.328, 0.0], [0.0, 0.0, 48.15]], "sites_fractional": [["Si", 0.9972, 0.4952, 0.5692], ["Si", 0.1708, 0.8322, 0.5696], ["Si", 0.0057, 0.0045, 0.568], ["Si", 0.1649, 0.3279, 0.5682], ["Si", 0.3337, 0.6685, 0.5685], ["Si", 0.3294, 0.1647, 0.5685], ["Si", 0.4987, 0.4967, 0.5696], ["Si", 0.6686, 0.8318, 0.5687], ["Si", 0.4977, 0.9959, 0.5684], ["Si", 0.6711, 0.3313, 0.5701], ["Si", 0.8298, 0.6688, 0.5703], ["Si", 0.8335, 0.167, 0.5682], ["C", 0.164, 0.6631, 0.5562], ["C", 0.333, 0.9999, 0.5558], ["C", 0.1681, 0.1669, 0.5537], ["C", 0.3327, 0.4992, 0.5573], ["C", 0.5026, 0.8323, 0.5555], ["C", 0.5019, 0.331, 0.5576], ["C", 0.664, 0.6637, 0.556], ["C", 0.8349, 0.0001, 0.5565], ["C", 0.6647, 0.1636, 0.556], ["C", 0.8331, 0.5024, 0.557], ["C", 0.0014, 0.8326, 0.5577], ["C", 0.0008, 0.3322, 0.5554], ["Si", 0.1655, 0.6656, 0.517], ["Si", 0.333, 0.0002, 0.5168], ["Si", 0.1668, 0.1666, 0.5159], ["Si", 0.3332, 0.5001, 0.5172], ["Si", 0.5009, 0.8331, 0.5167], ["Si", 0.5008, 0.3327, 0.5174], ["Si", 0.6658, 0.6657, 0.5169], ["Si", 0.8336, 0.0004, 0.5169], ["Si", 0.6657, 0.1659, 0.5169], ["Si", 0.8331, 0.5009, 0.5174], ["Si", 0.0005, 0.8328, 0.5175], ["Si", 0.0004, 0.3332, 0.5166], ["C", 0.1667, 0.5, 0.5039], ["C", 0.3333, 0.8333, 0.5039], ["C", 0.1667, 1.0, 0.5039], ["C", 0.3333, 0.3333, 0.5039], ["C", 0.5, 0.6667, 0.5039], ["C", 0.5, 0.1667, 0.5039], ["C", 0.6667, 0.5, 0.5039], ["C", 0.8333, 0.8333, 0.5039], ["C", 0.6667, 1.0, 0.5039], ["C", 0.8333, 0.3333, 0.5039], ["C", 0.0, 0.6667, 0.5039], ["C", 0.0, 0.1667, 0.5039], ["Si", 0.1667, 0.5, 0.4646], ["Si", 0.3333, 0.8333, 0.4646], ["Si", 0.1667, 1.0, 0.4646], ["Si", 0.3333, 0.3333, 0.4646], ["Si", 0.5, 0.6667, 0.4646], ["Si", 0.5, 0.1667, 0.4646], ["Si", 0.6667, 0.5, 0.4646], ["Si", 0.8333, 0.8333, 0.4646], ["Si", 0.6667, 1.0, 0.4646], ["Si", 0.8333, 0.3333, 0.4646], ["Si", 0.0, 0.6667, 0.4646], ["Si", 0.0, 0.1667, 0.4646], ["C", 0.1667, 0.6667, 0.4515], ["C", 0.3333, 0.0, 0.4515], ["C", 0.1667, 0.1667, 0.4515], ["C", 0.3333, 0.5, 0.4515], ["C", 0.5, 0.8333, 0.4515], ["C", 0.5, 0.3333, 0.4515], ["C", 0.6667, 0.6667, 0.4515], ["C", 0.8333, 0.0, 0.4515], ["C", 0.6667, 0.1667, 0.4515], ["C", 0.8333, 0.5, 0.4515], ["C", 0.0, 0.8333, 0.4515], ["C", 0.0, 0.3333, 0.4515], ["Si", 0.1667, 0.6667, 0.4123], ["Si", 0.3333, 0.0, 0.4123], ["Si", 0.1667, 0.1667, 0.4123], ["Si", 0.3333, 0.5, 0.4123], ["Si", 0.5, 0.8333, 0.4123], ["Si", 0.5, 0.3333, 0.4123], ["Si", 0.6667, 0.6667, 0.4123], ["Si", 0.8333, 0.0, 0.4123], ["Si", 0.6667, 0.1667, 0.4123], ["Si", 0.8333, 0.5, 0.4123], ["Si", 0.0, 0.8333, 0.4123], ["Si", 0.0, 0.3333, 0.4123], ["C", 1.0, 0.5, 0.3993], ["C", 0.1667, 0.8333, 0.3993], ["C", 0.0, 0.0, 0.3993], ["C", 0.1667, 0.3333, 0.3993], ["C", 0.3333, 0.6667, 0.3993], ["C", 0.3333, 0.1667, 0.3993], ["C", 0.5, 0.5, 0.3993], ["C", 0.6667, 0.8333, 0.3993], ["C", 0.5, 1.0, 0.3993], ["C", 0.6667, 0.3333, 0.3993], ["C", 0.8333, 0.6667, 0.3993], ["C", 0.8333, 0.1667, 0.3993], ["Si", 1.0, 0.5, 0.36], ["Si", 0.1667, 0.8333, 0.36], ["Si", 0.0, 0.0, 0.36], ["Si", 0.1667, 0.3333, 0.36], ["Si", 0.3333, 0.6667, 0.36], ["Si", 0.3333, 0.1667, 0.36], ["Si", 0.5, 0.5, 0.36], ["Si", 0.6667, 0.8333, 0.36], ["Si", 0.5, 1.0, 0.36], ["Si", 0.6667, 0.3333, 0.36], ["Si", 0.8333, 0.6667, 0.36], ["Si", 0.8333, 0.1667, 0.36], ["C", 0.1667, 0.6667, 0.3469], ["C", 0.3333, 0.0, 0.3469], ["C", 0.1667, 0.1667, 0.3469], ["C", 0.3333, 0.5, 0.3469], ["C", 0.5, 0.8333, 0.3469], ["C", 0.5, 0.3333, 0.3469], ["C", 0.6667, 0.6667, 0.3469], ["C", 0.8333, 0.0, 0.3469], ["C", 0.6667, 0.1667, 0.3469], ["C", 0.8333, 0.5, 0.3469], ["C", 0.0, 0.8333, 0.3469], ["C", 0.0, 0.3333, 0.3469], ["H", 0.1667, 0.6667, 0.3247], ["H", 0.3333, 0.0, 0.3247], ["H", 0.1667, 0.1667, 0.3247], ["H", 0.3333, 0.5, 0.3247], ["H", 0.5, 0.8333, 0.3247], ["H", 0.5, 0.3333, 0.3247], ["H", 0.6667, 0.6667, 0.3247], ["H", 0.8333, 0.0, 0.3247], ["H", 0.6667, 0.1667, 0.3247], ["H", 0.8333, 0.5, 0.3247], ["H", 0.0, 0.8333, 0.3247], ["H", 0.0, 0.3333, 0.3247], ["Si", 0.997, 0.4952, 0.0006], ["Si", 0.1637, 0.8326, 0.9996], ["Si", 0.9999, 0.0033, 0.003], ["Si", 0.1647, 0.3324, 0.0035], ["Si", 0.3359, 0.67, 0.9991], ["Si", 0.329, 0.1653, 0.0012], ["Si", 0.4953, 0.4988, 0.9967], ["Si", 0.665, 0.8361, 0.9993], ["Si", 0.4999, 0.9978, 0.9991], ["Si", 0.6702, 0.3329, 0.9997], ["Si", 0.8399, 0.6738, 0.9978], ["Si", 0.8313, 0.1678, 0.0012], ["C", 0.1647, 0.6655, 0.0117], ["C", 0.3316, 0.9991, 0.0119], ["C", 0.167, 0.1673, 0.0158], ["C", 0.3337, 0.5009, 0.0125], ["C", 0.4996, 0.8337, 0.014], ["C", 0.5005, 0.3339, 0.0106], ["C", 0.6667, 0.6654, 0.01], ["C", 0.8325, 0.0015, 0.0133], ["C", 0.6645, 0.1662, 0.0135], ["C", 0.8337, 0.5039, 0.0123], ["C", 0.0002, 0.8356, 0.0133], ["C", 0.9988, 0.3327, 0.0145], ["Si", 0.1664, 0.6664, 0.0517], ["Si", 0.333, 0.9994, 0.0518], ["Si", 0.1667, 0.1664, 0.0537], ["Si", 0.3344, 0.501, 0.052], ["Si", 0.5, 0.8335, 0.0522], ["Si", 0.5005, 0.3338, 0.0515], ["Si", 0.6663, 0.6656, 0.051], ["Si", 0.8325, 0.0003, 0.0525], ["Si", 0.6659, 0.166, 0.0523], ["Si", 0.8333, 0.5012, 0.0519], ["Si", 0.9998, 0.8331, 0.0524], ["Si", 0.9996, 0.3332, 0.0531], ["C", 0.1667, 0.5, 0.0653], ["C", 0.3333, 0.8333, 0.0653], ["C", 0.1667, 1.0, 0.0653], ["C", 0.3333, 0.3333, 0.0653], ["C", 0.5, 0.6667, 0.0653], ["C", 0.5, 0.1667, 0.0653], ["C", 0.6667, 0.5, 0.0653], ["C", 0.8333, 0.8333, 0.0653], ["C", 0.6667, 1.0, 0.0653], ["C", 0.8333, 0.3333, 0.0653], ["C", 0.0, 0.6667, 0.0653], ["C", 0.0, 0.1667, 0.0653], ["Si", 0.1667, 0.5, 0.1046], ["Si", 0.3333, 0.8333, 0.1046], ["Si", 0.1667, 1.0, 0.1046], ["Si", 0.3333, 0.3333, 0.1046], ["Si", 0.5, 0.6667, 0.1046], ["Si", 0.5, 0.1667, 0.1046], ["Si", 0.6667, 0.5, 0.1046], ["Si", 0.8333, 0.8333, 0.1046], ["Si", 0.6667, 1.0, 0.1046], ["Si", 0.8333, 0.3333, 0.1046], ["Si", 0.0, 0.6667, 0.1046], ["Si", 0.0, 0.1667, 0.1046], ["C", 0.1667, 0.6667, 0.1177], ["C", 0.3333, 0.0, 0.1177], ["C", 0.1667, 0.1667, 0.1177], ["C", 0.3333, 0.5, 0.1177], ["C", 0.5, 0.8333, 0.1177], ["C", 0.5, 0.3333, 0.1177], ["C", 0.6667, 0.6667, 0.1177], ["C", 0.8333, 0.0, 0.1177], ["C", 0.6667, 0.1667, 0.1177], ["C", 0.8333, 0.5, 0.1177], ["C", 0.0, 0.8333, 0.1177], ["C", 0.0, 0.3333, 0.1177], ["Si", 0.1667, 0.6667, 0.1569], ["Si", 0.3333, 0.0, 0.1569], ["Si", 0.1667, 0.1667, 0.1569], ["Si", 0.3333, 0.5, 0.1569], ["Si", 0.5, 0.8333, 0.1569], ["Si", 0.5, 0.3333, 0.1569], ["Si", 0.6667, 0.6667, 0.1569], ["Si", 0.8333, 0.0, 0.1569], ["Si", 0.6667, 0.1667, 0.1569], ["Si", 0.8333, 0.5, 0.1569], ["Si", 0.0, 0.8333, 0.1569], ["Si", 0.0, 0.3333, 0.1569], ["C", 1.0, 0.5, 0.1698], ["C", 0.1667, 0.8333, 0.1698], ["C", 0.0, 0.0, 0.1698], ["C", 0.1667, 0.3333, 0.1698], ["C", 0.3333, 0.6667, 0.1698], ["C", 0.3333, 0.1667, 0.1698], ["C", 0.5, 0.5, 0.1698], ["C", 0.6667, 0.8333, 0.1698], ["C", 0.5, 1.0, 0.1698], ["C", 0.6667, 0.3333, 0.1698], ["C", 0.8333, 0.6667, 0.1698], ["C", 0.8333, 0.1667, 0.1698], ["Si", 1.0, 0.5, 0.2092], ["Si", 0.1667, 0.8333, 0.2092], ["Si", 0.0, 0.0, 0.2092], ["Si", 0.1667, 0.3333, 0.2092], ["Si", 0.3333, 0.6667, 0.2092], ["Si", 0.3333, 0.1667, 0.2092], ["Si", 0.5, 0.5, 0.2092], ["Si", 0.6667, 0.8333, 0.2092], ["Si", 0.5, 1.0, 0.2092], ["Si", 0.6667, 0.3333, 0.2092], ["Si", 0.8333, 0.6667, 0.2092], ["Si", 0.8333, 0.1667, 0.2092], ["C", 0.1667, 0.6667, 0.2223], ["C", 0.3333, 0.0, 0.2223], ["C", 0.1667, 0.1667, 0.2223], ["C", 0.3333, 0.5, 0.2223], ["C", 0.5, 0.8333, 0.2223], ["C", 0.5, 0.3333, 0.2223], ["C", 0.6667, 0.6667, 0.2223], ["C", 0.8333, 0.0, 0.2223], ["C", 0.6667, 0.1667, 0.2223], ["C", 0.8333, 0.5, 0.2223], ["C", 0.0, 0.8333, 0.2223], ["C", 0.0, 0.3333, 0.2223], ["H", 0.1667, 0.6667, 0.2445], ["H", 0.3333, 0.0, 0.2445], ["H", 0.1667, 0.1667, 0.2445], ["H", 0.3333, 0.5, 0.2445], ["H", 0.5, 0.8333, 0.2445], ["H", 0.5, 0.3333, 0.2445], ["H", 0.6667, 0.6667, 0.2445], ["H", 0.8333, 0.0, 0.2445], ["H", 0.6667, 0.1667, 0.2445], ["H", 0.8333, 0.5, 0.2445], ["H", 0.0, 0.8333, 0.2445], ["H", 0.0, 0.3333, 0.2445], ["O", 0.3369, 0.6959, 0.602], ["O", 0.1355, 0.3281, 0.8022], ["O", 0.684, 0.8283, 0.6027], ["P", 0.2101, 0.3009, 0.724], ["O", 0.18, 0.0834, 0.8836], ["P", 0.1639, 0.1643, 0.6164], ["O", 0.282, 0.4586, 0.9248], ["O", 0.5232, 0.0327, 0.6978], ["O", 0.8226, 0.9191, 0.8785], ["O", 0.0583, 0.6359, 0.8446], ["O", 0.583, 0.2911, 0.6893], ["O", 0.1655, 0.1667, 0.6463], ["O", 0.5316, 0.5903, 0.741], ["O", 0.3688, 0.3826, 0.7069], ["O", 0.345, 0.5121, 0.6422], ["O", 0.9707, 0.4303, 0.811], ["P", 0.1751, 0.9621, 0.9014], ["P", 0.493, 0.1169, 0.678], ["O", 0.5428, 0.6646, 0.9251], ["O", 0.1331, 0.7492, 0.7522], ["O", 0.0127, 0.6403, 0.9263], ["O", 0.318, 0.808, 0.8565], ["O", 0.3503, 0.6808, 0.966], ["O", 0.7848, 0.4788, 0.8352], ["O", 0.4993, 0.1306, 0.6478], ["O", 0.4849, 0.6641, 0.6998], ["O", 0.9719, 0.1847, 0.8397], ["O", 0.241, 0.3147, 0.8495], ["P", 0.1542, 0.1684, 0.9572], ["O", 0.378, 0.7789, 0.9056], ["O", 0.4963, 0.4819, 0.6036], ["O", 0.9736, 0.4633, 0.603], ["O", 0.6247, 0.8708, 0.7389], ["O", 0.3732, 0.9458, 0.7742], ["O", 0.3516, 0.5919, 0.8693], ["P", 0.4011, 0.7432, 0.8766], ["O", 0.2031, 0.8333, 0.6033], ["O", 0.1484, 0.1731, 0.9269], ["O", 0.812, 0.6853, 0.6043], ["O", 0.3237, 0.0925, 0.6868], ["O", 0.2253, 0.7445, 0.6982], ["Hf", 0.135, 0.5841, 0.7279], ["O", 0.9305, 0.8421, 0.8191], ["O", 0.1391, 0.1066, 0.8167], ["O", 0.0344, 0.2657, 0.8893], ["O", 0.9709, 0.4595, 0.967], ["O", 0.6662, 0.8501, 0.9665], ["P", 0.0808, 0.7259, 0.6864], ["O", 0.7033, 0.3287, 0.6038], ["P", 0.9202, 0.4806, 0.8368], ["O", 0.1283, 0.9397, 0.781], ["P", 0.4759, 0.5117, 0.6349], ["O", 0.4562, 0.3981, 0.9111], ["O", 0.0829, 0.4642, 0.7656], ["O", 0.3488, 0.8273, 0.6466], ["O", 0.8351, 0.189, 0.6019], ["O", 0.3474, 0.6771, 0.7408], ["O", 0.6222, 0.6564, 0.6408], ["Hf", 0.508, 0.837, 0.9415], ["O", 0.2364, 0.2896, 0.7533], ["O", 0.3005, 0.1647, 0.6022], ["O", 0.7001, 0.3322, 0.9657], ["O", 0.9764, 0.5976, 0.7059], ["P", 0.2359, 0.9036, 0.761], ["O", 0.8346, 0.3192, 0.9225], ["O", 0.11, 0.8261, 0.8785], ["O", 0.3103, 0.9889, 0.914], ["O", 0.2556, 0.0178, 0.7368], ["O", 0.1432, 0.1405, 0.7094], ["P", 0.926, 0.2366, 0.8673], ["O", 0.2448, 0.6021, 0.8082], ["P", 0.8349, 0.3263, 0.9524], ["O", 0.4963, 0.3976, 0.6526], ["O", 0.8482, 0.3131, 0.647], ["P", 0.4423, 0.5072, 0.9308], ["P", 0.7604, 0.772, 0.6242], ["O", 0.9298, 0.3817, 0.8608], ["P", 0.017, 0.7536, 0.9435], ["O", 0.2921, 0.1653, 0.9671], ["Hf", 0.2498, 0.3073, 0.8937], ["P", 0.3404, 0.8324, 0.617], ["P", 0.71, 0.954, 0.8845], ["P", 0.5021, 0.7315, 0.7324], ["O", 0.8331, 0.1909, 0.9671], ["O", 0.1458, 0.8284, 0.9653], ["O", 0.1387, 0.3857, 0.7144], ["P", 0.2004, 0.0287, 0.7072], ["O", 0.1618, 0.2988, 0.6019], ["O", 0.0528, 0.7262, 0.657], ["O", 0.0764, 0.878, 0.6998], ["O", 0.4742, 0.9674, 0.602], ["O", 0.041, 0.8877, 0.9235], ["O", 0.6289, 0.5338, 0.6962], ["P", 0.1691, 0.7926, 0.8525], ["P", 0.8396, 0.3244, 0.6175], ["O", 0.8781, 0.7047, 0.9632], ["O", 0.7691, 0.5071, 0.6569], ["P", 0.6335, 0.4272, 0.6713], ["O", 0.0312, 0.0299, 0.6016], ["O", 0.7663, 0.1215, 0.8712], ["P", 0.1252, 0.4758, 0.7954], ["O", 0.1907, 0.9022, 0.829], ["O", 0.4723, 0.4781, 0.9623], ["O", 0.6663, 0.9703, 0.9133], ["O", 0.0198, 0.03, 0.9685], ["P", 0.079, 0.9356, 0.8109], ["O", 0.4996, 0.9883, 0.9659], ["P", 0.1299, 0.2384, 0.8276], ["O", 0.8649, 0.8765, 0.643], ["O", 0.5629, 0.8575, 0.867], ["O", 0.1533, 0.3021, 0.9695], ["P", 0.5016, 0.5345, 0.7105]]}, "definitions": "The barrier for holes is the channel's valence edge less the insulator's, and that for electrons is the insulator's conduction edge less the channel's. By our own rule, the glass's valence edge passes over one filled level for every 20 anions, which in oxides usually puts it 0.2 to 0.7 eV under the highest, and with nitrogen can put it further. Its conduction edge passes over up to as many empty levels that are spread over fewer than ten atoms.", "run_times": ["r²SCAN and HSE06 on the channel's crystal (8 atoms): 8 s on 16 vCPUs (Intel Xeon).", "melt, quench and vibrations of the glass with PET-MAD, 6 runs (107 atoms): 2,508 to 2,619 s each on 4 vCPUs (AMD EPYC).", "r²SCAN relaxation of the glass in the DFT code, 6 runs (107 atoms): 429 to 899 s each on 16 vCPUs (AMD EPYC, Intel Xeon).", "levels of the glass in the DFT code, once with HSE06 and twice with dielectric-dependent PBE0, 6 runs (107 atoms): 278 to 500 s each on 16 vCPUs (AMD EPYC, Intel Xeon).", "melt and quench of the insulator on the channel with PET-MAD, 10 runs (280 atoms): 971 to 2,320 s each on 16 vCPUs (AMD EPYC).", "r²SCAN relaxation of the stack in the DFT code, 10 runs (376 atoms): 467 to 930 s each on 16 vCPUs (Intel Xeon)."]}